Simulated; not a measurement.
{"formula": "Y5Pd2In4", "space_group": "Pbam", "property": "vacancy", "of": {"defect": "In vacancy", "site": ["In", "4h", 0.2096, 0.5688, 0.5], "ends_as": "Pd on In's site beside a vacancy of Pd", "charge": 0}, "method": {"name": "r²SCAN supercell, relaxed in a fixed cell", "program": "dft", "known_error": "In 25 pure metals the vacancy's energy was 0.3 eV from the measured one on average and up to 1.1 eV off; no alloy or metallic compound was checked, and of magnetic compounds only two oxides, whose O vacancies were 0.3 and 0.9 eV too high."}, "notes": ["It is in a supercell of 88 atoms that repeats every 10.9 Å.", "In the compound the chemical potential of In is at most its element's, and wherever it is lower, the vacancy costs less by as much.", "An element's sites are numbered in the order in which the structure lists them."], "values": {"formation_energy_with_its_atom_put_in_its_element_eV": 2.02, "the_same_with_no_atom_moved_eV": 2.3, "element_as": "tetragonal In (space group I4/mmm)", "change_of_net_moment_muB": 0.0}, "structure": {"cell": {"a": 8.063, "b": 18.204, "c": 3.655}, "sites": [["Y", "2a", 0, 0, 0], ["Y", "4g", 0.117, 0.4171, 0], ["Y", "4g", 0.241, 0.2193, 0], ["Pd", "4h", 0.0248, 0.3044, 0.5], ["In", "4h", 0.0786, 0.8497, 0.5], ["In", "4h", 0.2096, 0.5688, 0.5]], "relaxed_in": "r²SCAN", "starting_structure": "a calculated one from the Materials Project"}, "ground_state": {"method": "r²SCAN", "program": "dft", "energy_above_hull_meV_per_atom": 0, "magnetic_order": "none"}, "notes_on_the_results": {"notes": ["Of the sites that DFT relaxed, the cheapest is In2.", "Relaxing moves the nearest atoms: 1 Pd by 2.95 Å inwards; 8 Y by 0.03 to 0.16 Å inwards; 1 In by 0.01 Å inwards. One Pd atom moves into the empty site and leaves its own, so the defect is an antisite beside a vacancy of Pd. The distances that shorten by 0.4 Å or more, to under 3.6 Å, are 2 Pd–Y from 5.82 to 3.03 Å, 2 Pd–Y from 5.51 to 3.35 Å and 1 In–Pd from 4.94 to 3.30 Å.", "A learned potential (PET-OMat) gave DFT its first guesses. It also pushed the atoms around this vacancy to look for other minima, and the lowest that it reached in that way led DFT to the form that counts. Such a search can miss a still lower one. Also relaxed: In2 from its first guess, 0.13 eV higher (its largest move is Pd's 0.10 Å); In1, 0.33 eV higher (its largest move is In's 0.10 Å). Part of that comparison is only on the relaxation's coarser k-points."]}, "run_times": {"this_property": ["The learned potential PET-OMat, relaxations of a supercell with a vacancy (87 atoms, 2 defect positions): 36 s on 16 vCPUs (AMD EPYC).", "r²SCAN relaxation in a fixed cell, 4 runs (8 k-points): from 79 s (88 atoms, 4 steps) to 99 s (87 atoms, 4 steps) on 16 vCPUs (AMD EPYC), summing to 5.8 min.", "r²SCAN single point, 11 runs: from 30 s (22 atoms, 288 k-points) to 6.8 min (87 atoms, 8 k-points, spin-polarised) on 16 vCPUs (AMD EPYC), summing to 46 min.", "r²SCAN single point (22 atoms, 32 k-points): 28 s on 4 vCPUs (AMD EPYC).", "Together these used 14 vCPU-hours.", "Its runs, timed or not, include those on the perfect crystal, but not any shared ones behind its element's energy."]}}